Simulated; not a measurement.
{"formula": "C4H2O4Pb", "space_group": "P2_1/c", "property": "effective masses", "method": {"name": "r²SCAN+rVV10 without spin–orbit coupling or phonons, as the bare bands' conductivity masses, averaged over each edge's carriers at 300 K", "program": "The DFT code and BoltzTraP2 26.3.1", "known_error": "We have no test on bands as narrow as its holes', whose masses depend strongly on the functional, and whose real carriers often hop as small polarons, while in our tests the electrons' masses of 12 semiconductors were 8% off HSE06's."}, "notes": ["The layers lie in the bc plane.", "A carrier's mass is the harmonic mean over directions.", "The distance to the next band is the least at one k-point, among the states within 0.1 eV of the edge.", "Spin–orbit coupling on its heavy atoms can change the masses markedly.", "Coordinates of k are in the reciprocal axes of the conventional cell.", "The remaining notes are on the crystal's structure and ground state.", "The gap in r²SCAN+rVV10 is typically 20 to 30% too narrow, by our tests."], "values": {"electron_mass_mₑ": 3.0, "electron_masses_by_direction_mₑ": {"along b": 2.1, "along c": 2.1, "normal to the bc plane": 18}, "electron_mass_within_layers_mₑ": 2.1, "electron_density_of_states_mass_mₑ": 3.1, "effective_density_of_conduction_states_at_300_K_per_cm3": 1.4e+20, "conduction_bottom_at": "zone-boundary point k = (0.5, 0, 0)", "distance_to_the_next_conduction_band_eV": 0.26, "hole_mass_mₑ": 5.4, "hole_masses_by_direction_mₑ": {"at 3° from the normal to the bc plane": 3.5, "at 3° from c": 5.8, "along b": 10}, "hole_mass_within_layers_mₑ": 7.5, "hole_density_of_states_mass_mₑ": 5.2, "effective_density_of_valence_states_at_300_K_per_cm3": 3e+20, "valence_top_at": "zone-boundary point k = (0.5, 0, 0)", "distance_to_the_next_valence_band_eV": 0.0}, "structure": {"cell": {"a": 9.682, "b": 6.851, "c": 8.215, "beta": 110.54}, "sites": [["Pb", "4e", 0.0885, 0.185, 0.3969], ["H", "4e", 0.4342, 0.7238, 0.493], ["H", "4e", 0.516, 0.5681, 0.7763], ["C", "4e", 0.2022, 0.6356, 0.4053], ["C", "4e", 0.301, 0.0468, 0.259], ["C", "4e", 0.3559, 0.6412, 0.5336], ["C", "4e", 0.4021, 0.557, 0.6903], ["O", "4e", 0.1184, 0.721, 0.8951], ["O", "4e", 0.1643, 0.0081, 0.8006], ["O", "4e", 0.1656, 0.068, 0.1592], ["O", "4e", 0.3456, 0.1073, 0.4131]], "relaxed_in": "r²SCAN+rVV10", "starting_structure": "a measured one from the Crystallography Open Database"}, "ground_state": {"method": "r²SCAN+rVV10", "program": "dft", "energy_above_hull_meV_per_atom": 207, "magnetic_order": "none"}, "run_times": {"this_property": ["r²SCAN+rVV10 single point with band energies, 5 runs (44 atoms, 24 k-points): from 18 s (bands at 39 k-points) to 50 s (bands at 320 k-points) on 16 vCPUs (AMD EPYC), summing to 3.1 min.", "BoltzTraP2, band interpolation and Boltzmann transport (44 atoms, 9 bands, 355 irreducible k-points): 8 s on 4 vCPUs (Intel Xeon).", "Together these used 50 vCPU-minutes."]}}